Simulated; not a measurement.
{"formula": "NaSbO3", "space_group": "Pnma", "property": "Bader charges", "method": {"name": "r²SCAN, with Bader's analysis of the density", "program": "our DFT code", "known_error": "In our tests on over 100 crystals, our DFT code's and VASP's mean charges of an element differed by 0.01 e in the median, and by about 0.3 e at most, in perchlorates, where our DFT code's match a calculation with all the electrons."}, "notes": ["A Bader charge is not an oxidation state: in a salt it's usually smaller, and in an alloy it also counts how the atoms share the space.", "Our own script averages the atoms' charges, and gives any maximum of the density on a bond between two like atoms of a non-metal or metalloid to those atoms.", "The values leave out spin–orbit coupling.", "The remaining notes are on the crystal's structure and ground state.", "A real form can lie above another if it is made at high pressure or temperature. DFT can also misrank two forms, as r²SCAN puts rutile above anatase, and hcp Co above bcc.", "The gap in r²SCAN is typically 20 to 30% too narrow, by our tests."], "caution": "The crystal's structure or ground state is in some doubt; see the notes after the results.", "structure": {"cell": {"a": 5.462, "b": 7.677, "c": 5.388}, "sites": [["Na", "4c", 0.04, 0.25, 0.4912], ["Sb", "4a", 0, 0, 0], ["O", "4c", 0.4765, 0.25, 0.5882], ["O", "8d", 0.2052, 0.5454, 0.7027]], "relaxed_in": "r²SCAN", "starting_structure": "a measured one from the Crystallography Open Database"}, "values": {"mean_charges_e": {"Na": 0.88, "Sb": 3.14, "O": -1.34}, "mean_basin_volumes_Å3": {"Na": 7.5, "Sb": 8.7, "O": 13.4}}, "ground_state": {"method": "r²SCAN", "program": "our DFT code", "energy_above_hull_meV_per_atom": 49, "magnetic_order": "none"}, "notes_on_the_results": {"notes": ["The remaining notes are on the crystal's structure and ground state.", "The crystal lies 49 meV per atom above another structure of this formula, a measured one (COD 9005220) in space group R-3."]}, "run_times": {"this_property": ["Our DFT code, r²SCAN single point with Bader charges (20 atoms, 200 k-points): 30 s on 4 vCPUs (AMD EPYC)."]}}